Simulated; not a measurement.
{"formula": "MgCdMnF6", "space_group": "P-31c", "property": "refractive index and optical absorption", "method": {"name": "r²SCAN+U by independent particles, moved to HSE06's gap, without excitons, local fields, phonons or spin–orbit coupling", "program": "dft", "known_error": "We have no test on magnets, and in our tests on 54 other crystals with direct gaps over 1.2 eV, it missed the refractive index measured below the gap by 3% on average."}, "notes": ["In a magnet one shift for all transitions is crude, and those within an ion's own shell, which colour many such crystals, are missing.", "The onsets share the error of HSE06's gap. We have no test on such salts of divalent manganese, and in our tests on ten ionic halides without moments, to which it gave 4 to 6 eV, HSE06 was 1.1 to 2.6 eV narrower than the measured band gap.", "The remaining notes are on the crystal's structure and ground state.", "In our tests on five chlorides and bromides, the gap in r²SCAN with a U was up to 1.5 eV too narrow. We have tested no fluoride, whose gap may be several eV too narrow.", "r²SCAN+U can choose the wrong magnetic order, or give one to a crystal that really has none."], "caution": "The crystal's structure or ground state is in some doubt; see the notes after the results.", "values": {"refractive_index_at_long_wavelengths": 1.49, "electronic_permittivity": 2.22, "refractive_index_at_589_nm": 1.5, "refractive_index_at_589_nm_by_polarisation": {"across c": 1.51, "along c": 1.48}, "birefringence_at_long_wavelengths": 0.025, "birefringence_at_589_nm": 0.026, "abbe_number": 71, "onset_of_direct_absorption_at_1_per_μm_eV": 5.37, "onset_above_band_gap_eV": 0.99, "onset_of_direct_absorption_at_10_per_μm_eV": 7.71, "direct_absorption_at_589_nm_per_μm": 0, "efficiency_of_an_ideal_solar_cell_0.5_μm_thick_by_direct_absorption_percent": 0.0}, "structure": {"cell": {"a": 5.416, "c": 8.965}, "sites": [["Mg", "2c", "1/3", "2/3", 0.25], ["Cd", "2d", "2/3", "1/3", 0.25], ["Mn", "2b", 0, 0, 0], ["F", "12i", 0.0343, 0.3502, 0.1286]], "relaxed_in": "r²SCAN+U (U = 1.7 eV on Mn)", "starting_structure": "a calculated one from the Alexandria database"}, "ground_state": {"method": "r²SCAN+U", "program": "dft", "energy_above_hull_meV_per_atom": 53, "magnetic_order": "antiferromagnetic", "kind_of_order_is_decided_in_this_method": false}, "notes_on_the_results": {"notes": ["Every transition is moved up by 1.16 eV, which makes the least direct gap 4.38 eV, as in HSE06. That is also its band gap.", "The transition across r²SCAN+U's least direct gap, at Γ, is forbidden or nearly so: its Kane energy 2|p|²/m is under 0.01 eV. The first transition at that point whose mean Kane energy is 1 eV or more lies 2.47 eV higher.", "Direct absorption that is under 1 per μm, but can still matter in a thick piece, begins at the least direct gap of 4.38 eV.", "The polarisations' onsets lie close together: their spread, from where one reaches 1 per μm to where all do, is 0.08 eV.", "Up to 11 eV, the mean ε₂, smoothed by 0.1 eV, has peaks of 0.26 at 6.5 eV, 1.2 at 9.7 eV and 1.8 at 10.5 eV.", "The remaining notes are on the crystal's structure and ground state.", "The magnetic order is undecided, since the lowest states are too close to rank with confidence.", "The gap depends on the order: in r²SCAN+U and on the same k-points, another state, with a net moment of 5.0 μB per formula unit, has a gap that is 0.27 eV narrower."]}, "run_times": {"this_property": ["HSE06 single point (18 atoms, 24 k-points, spin-polarised): 23 s on 16 vCPUs (Intel Xeon).", "r²SCAN+U single point with independent-particle optics (18 atoms, 245 k-points, 148 bands, k·p interpolation between the k-points, spin-polarised): 76 s on 16 vCPUs (Intel Xeon).", "r²SCAN+U single point with independent-particle optics (18 atoms, 245 k-points, 1 k-point for the optics, 38 empty bands, spin-polarised): 49 s on 16 vCPUs (Intel Xeon).", "Together these used 39 vCPU-minutes."]}}